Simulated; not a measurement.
{"formula": "PbCo2(HPO4)(PO4)(OH)·H2O", "space_group": "P2_1/m", "property": "Bader charges", "method": {"name": "r²SCAN+U (U = 2.3 eV on Co), with Bader's analysis of the density", "program": "our DFT code", "known_error": "In our tests on over 100 crystals, our DFT code's and VASP's mean charges of an element differed by 0.01 e in the median, and by about 0.3 e at most, in perchlorates, where our DFT code's match a calculation with all the electrons."}, "notes": ["Sites are numbered by element in the order of the structure's list, and are given only where an element's atoms differ by 0.05 e or more.", "A Bader charge is not an oxidation state: in a salt it's usually smaller, and in an alloy it also counts how the atoms share the space.", "Our own script averages the atoms' charges, and gives any maximum of the density on a bond between two like atoms of a non-metal or metalloid to those atoms.", "The values leave out spin–orbit coupling.", "The remaining notes are on the crystal's structure and ground state.", "In our tests on oxides, the gap in r²SCAN with a U missed measured ones by 0.5 eV on average, and was about as often too wide as too narrow.", "r²SCAN+U can choose the wrong magnetic order, or give one to a crystal that really has none."], "caution": "The crystal's structure or ground state is in some doubt; see the notes after the results.", "structure": {"cell": {"a": 7.45, "b": 6.302, "c": 8.927, "beta": 114.03}, "sites": [["Pb", "2e", 0.4905, 0.25, 0.2651], ["Co", "2a", 0, 0, 0], ["Co", "2c", 0, 0, 0.5], ["H", "2e", 0.0521, 0.25, 0.2849], ["H", "2e", 0.2531, 0.25, 0.4623], ["H", "2e", 0.589, 0.25, 0.8825], ["H", "2e", 0.8075, 0.25, 0.1087], ["P", "2e", 0.2741, 0.25, 0.8248], ["P", "2e", 0.7106, 0.25, 0.6614], ["O", "2e", 0.1078, 0.25, 0.4123], ["O", "2e", 0.1793, 0.25, 0.9485], ["O", "2e", 0.4961, 0.25, 0.5347], ["O", "2e", 0.5052, 0.25, 0.9424], ["O", "2e", 0.842, 0.25, 0.5634], ["O", "2e", 0.9361, 0.25, 0.1075], ["O", "4f", 0.2341, 0.0472, 0.7229], ["O", "4f", 0.2509, 0.5525, 0.2265]], "relaxed_in": "r²SCAN+U (U = 2.3 eV on Co)", "starting_structure": "a measured one from the Crystallography Open Database"}, "values": {"mean_charges_e": {"Pb": 1.54, "Co": 1.47, "H": 0.63, "P": 3.86, "O": -1.47}, "charges_of_unlike_sites_e": {"H1": 0.66, "H2": 0.66, "H3": 0.62, "H4": 0.59, "O1": -1.3, "O2": -1.54, "O3": -1.53, "O4": -1.44, "O5": -1.54, "O6": -1.25, "O7": -1.54, "O8": -1.53}, "mean_basin_volumes_Å3": {"Pb": 21.2, "Co": 9.4, "H": 1.6, "P": 2.8, "O": 14.0}}, "ground_state": {"method": "r²SCAN+U", "program": "our DFT code", "energy_above_hull_meV_per_atom": 0, "magnetic_order": "ferrimagnetic", "kind_of_order_is_decided_in_this_method": false}, "notes_on_the_results": {"notes": ["The remaining notes are on the crystal's structure and ground state.", "The magnetic order is undecided, since the lowest states are too close to rank with confidence."]}, "run_times": {"this_property": ["Our DFT code, r²SCAN+U single point with Bader charges (38 atoms, 120 k-points, spin-polarised): 2.5 min on 16 vCPUs (AMD EPYC)."]}}